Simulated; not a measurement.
{"formula": "LaCuO2", "space_group": "R-3m", "property": "Seebeck coefficient against doping and temperature", "of": {"carriers": "electrons"}, "method": {"name": "Boltzmann equation at a constant relaxation time, on r²SCAN's bands with spin–orbit coupling", "program": "The DFT code and BoltzTraP2 26.3.1", "known_error": "In our only tests with gaps over 1 eV in r²SCAN, on three oxides and TiCoSb, whose gaps reach 2.2 eV, it fell short of all 14 measured coefficients, typically by a third."}, "notes": ["BoltzTraP2 interpolated the bands from 256 k-points that symmetry leaves distinct, and misses further points near the edges by about 1 meV.", "Each mass is that of one parabolic band with as many electrons and the same conductivity or Seebeck coefficient.", "The values without an axis are for grains of all orientations side by side.", "While one sign of carrier conducts, the coefficient depends on how the relaxation time changes with energy, and not on its length. The second set of values has scattering in proportion to the density of states, which in doped crystals missed measurements by more, nearly always falling short, and sometimes had the wrong sign.", "The highest power factor is sought among the dopings of 10¹⁷ to 10²¹ per cm³ that give the coefficient the carriers' own sign, and leave the Fermi level within 0.5 eV of the gap.", "Doping only moves the Fermi level in the static crystal's bands, which is crude at 10²¹ per cm³. Phonon drag and polarons are left out, and whether the crystal can be so doped or so heated isn't calculated.", "The remaining notes are on the crystal's structure and ground state.", "r²SCAN binds monovalent Cu in oxides too weakly against divalent Cu and the metal, by about 0.1 eV for each Cu atom in our test against measurement. So it makes Cu₂O unstable against CuO and Cu, though the real one is stable.", "r²SCAN puts Cu's and Ag's filled d levels too high, so such a compound's gap is typically 0.8 to 1.5 eV too narrow, and can close."], "values": {"net_doping_per_cm3": [1e+18, 1e+19, 1e+20, 1e+21], "seebeck_coefficient_microvolt_per_K": {"300 K": [-574, -376, -188, -56], "600 K": [-665, -467, -273, -107], "900 K": [-720, -522, -326, -146]}, "seebeck_coefficient_with_scattering_by_density_of_states_microvolt_per_K": {"300 K": [-521, -325, -144, -27], "600 K": [-610, -412, -220, -58], "900 K": [-660, -462, -266, -88]}, "seebeck_coefficient_by_axis_microvolt_per_K": {"a": {"300 K": [-574, -376, -188, -56], "600 K": [-665, -467, -272, -106], "900 K": [-720, -521, -325, -146]}, "c": {"300 K": [-574, -377, -189, -57], "600 K": [-666, -468, -274, -108], "900 K": [-721, -523, -327, -147]}}, "conductivity_over_relaxation_time_1e18_per_ohm_m_s": {"300 K": [0.036, 0.36, 3.5, 30], "600 K": [0.033, 0.33, 3.2, 29], "900 K": [0.03, 0.3, 2.9, 26]}, "conductivity_over_relaxation_time_by_axis_1e18_per_ohm_m_s": {"a": {"300 K": [0.041, 0.41, 4.1, 35], "600 K": [0.038, 0.38, 3.7, 33], "900 K": [0.034, 0.34, 3.4, 30]}, "c": {"300 K": [0.024, 0.24, 2.4, 21], "600 K": [0.023, 0.22, 2.2, 20], "900 K": [0.02, 0.2, 2.0, 18]}}, "fermi_level_above_the_conduction_band_bottom_eV": {"300 K": [-0.11, -0.05, 0.02, 0.18], "600 K": [-0.27, -0.15, -0.03, 0.16], "900 K": [-0.46, -0.28, -0.1, 0.13]}, "conductivity_mass_in_electron_masses": {"300 K": [0.79, 0.79, 0.81, 0.93], "600 K": [0.86, 0.86, 0.87, 0.98], "900 K": [0.95, 0.95, 0.96, 1.1]}, "seebeck_mass_in_electron_masses": {"300 K": [1.9, 1.9, 1.9, 1.9], "600 K": [1.9, 1.9, 1.9, 1.9], "900 K": [1.9, 1.9, 1.9, 2.0]}, "highest_power_factor_over_relaxation_time_1e10_W_per_m_K2_s": {"300 K": 13, "600 K": 34, "900 K": 56}, "doping_at_that_power_factor_per_cm3": {"300 K": 2e+20, "600 K": 5e+20, "900 K": 9e+20}, "seebeck_coefficient_at_that_power_factor_microvolt_per_K": {"300 K": -137, "600 K": -145, "900 K": -154}, "gap_of_these_bands_eV": 2.68}, "structure": {"cell": {"a": 3.852, "c": 16.89}, "sites": [["La", "3a", 0, 0, 0], ["Cu", "3b", 0, 0, 0.5], ["O", "6c", 0, 0, 0.3937]], "relaxed_in": "r²SCAN", "starting_structure": "a measured one from the Crystallography Open Database"}, "ground_state": {"method": "r²SCAN", "program": "dft", "energy_above_hull_meV_per_atom": 19, "magnetic_order": "none"}, "notes_on_the_results": {"notes": ["The bands have a gap of 2.68 eV, against a gap of 2.74 eV without spin–orbit coupling. r²SCAN puts empty f bands too low and filled ones too high, so these results would be unreliable if the narrow f bands of La lay near a band edge, which this calculation doesn't tell.", "Within 0.3 eV of their bottom, the conduction bands have minima at the zone-boundary point k = (0.5, 0, 0.5) (3 valleys). Here k is in the reciprocal axes of the conventional cell. Valleys with a barrier of under 15 meV between them count as one."]}, "run_times": {"this_property": ["r²SCAN+SOC single point with band energies, 2 runs (4 atoms, 196 k-points): 17 s (bands at 47 k-points) and 26 s (bands at 72 k-points) on 4 vCPUs (AMD EPYC).", "r²SCAN+SOC single point with band energies (4 atoms, 196 k-points, bands at 169 k-points): 19 s on 16 vCPUs (AMD EPYC).", "BoltzTraP2, band interpolation and Boltzmann transport (4 atoms, 6 bands, 256 irreducible k-points): 7 s on 4 vCPUs (AMD EPYC).", "BoltzTraP2, band interpolation and search for valleys (4 atoms, 6 bands, 256 irreducible k-points): 4 s on 4 vCPUs (AMD EPYC).", "Together these used 8.7 vCPU-minutes."]}}